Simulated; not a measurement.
{"property": "capture of carriers at a defect's level", "host": "wurtzite ZnO", "formula": "ZnO", "space_group": "P6_3mc", "defect": "Sn on a site of Zn next to a vacancy of Zn", "symbol": "Sn_Zn–v_Zn", "level": "(+2/+1)", "series": ["Capture at the levels of Sn_Zn–v_Zn in wurtzite ZnO", "Capture at the (+2/+1) level of Sn_Zn in wurtzite ZnO, alone and with a neighbouring defect", "Capture at the (+2/+1) level of v_Zn in wurtzite ZnO, alone and with a neighbouring defect"], "method": "Every value is calculated by DFT, and not measured, in our plane-wave PAW DFT code. Each is under its method's name: the screened hybrid HSE06; DD-r²SCAN, which is r²SCAN with a share of 1/ε∞ = 0.229 of unscreened exact exchange; the middle-range hybrid HISS; or plain r²SCAN, whose gap is too narrow. The cell has 140 sites, on r²SCAN's lattice, with one mean-value k-point and smooth cutoffs centred on 510 eV (HSE06 and HISS) and 540 eV (DD-r²SCAN and r²SCAN). Each charge's start came from a search of many sites, shapes and spins in r²SCAN and HSE06, on an earlier build. HSE06 relaxed those starts. To find two states that a downhill path joins, one charge's structure is then given the other charge and relaxed. Each method relaxed both states at those spins, and followed each along the line through the minima, with closed shells kept unpolarised. Lower electronic states were searched for at both minima's structures, and not at the other points. The points take a looser SCF tolerance than the default, which moved a test's energy by under 0.2 meV. Where the carrier leaves its orbital on the defect, the difference of the two curves is extended as a straight line. Levels have Kumagai and Oba's correction (Phys. Rev. B 89, 195205), and count from that method's own band edges. The ions beyond the cell are added, as a second vibration that a point charge displaces, to the relaxation energies, Huang–Rhys factors, light, barriers and cross-sections. Cross-sections follow Alkauskas, Yan and Van de Walle (Phys. Rev. B 90, 075202), on each method's anharmonic curves. All take HSE06's electron–phonon coupling with the bands within 26 meV of the edge, uncorrected for the cell's charge, and a point charge's Sommerfeld factor at HSE06's harmonic mean mass. That analysis is by our own code. There is no spin–orbit coupling, dispersion term, vibrational entropy or narrowing of the gap by vibrations.", "lab_check": {"result": "This kind missed most of the marks that were set before it was compared with measurements. Only its levels passed. The figures are HSE06's, mostly for Si, Ge and GaN, and no gate oxide or silicon nitride was checked.", "levels": "Passed in HSE06 and DD-r²SCAN, and missed in the other two. 55 of 57 were found, and missed by 0.13 eV on average (10% of the gap), and by up to 0.67. DD-r²SCAN's missed by 0.13, HISS's by 0.18 and r²SCAN's by 0.28. Differences within a host missed by 0.14 eV, which is 90% of their mean size, though those over 0.2 eV had the right sign in 93% of pairs. The only three in oxides (Ga₂O₃ and ZnO) were all about 0.4 eV too shallow (34 to 71% of their depth). HSE06's gaps of GaN and AlN are 8% too narrow, and the other hybrids' 5 to 16% too wide. Oxides' gaps may be further off.", "relaxation_energies": "Missed. 20 were too large by 0.17 eV on average (53% of the measured mean), as an offset and not a factor, and the other hybrids' were larger still. In GaN about 0.07 eV of that comes from how the measured ones are defined. Changes within a host were good to 28%, and those over 0.1 eV had the right sign in 96% of pairs. Ten phonon energies were 37% too low, largely as they leave out the ions beyond the cell.", "light": "Missed. All 16 energies were too low, by 0.45 eV on average (17%; DD-r²SCAN's missed by 12% and HISS's by 11%) and by up to 1.3 in ZnO, though changes over 0.2 eV within a host all had the right sign. Ten widths in GaN were within 11% on average, but their order was unreliable.", "cross_sections": "Missed badly. 30 of 44 got a value. The 16 that release under three times their relaxation energy were off by a median factor of 10, and by up to 10⁵. The other 14 were off by a median factor of about 6,000, and by up to 10¹⁰ or more, nearly all too low, as were all 7 at attractive centres.", "barriers": "Missed. The cross-sections' own had a value for only 11, which missed by 0.02 eV on average, or as much as their size. Of the 16 classical barriers on the curves, 8 were under 0.1 eV, and the rest were 0.12 to 2.3 eV. So a high barrier or a small cross-section here doesn't show that the real capture is slow."}, "known_error": "A random sample, of 69 levels of 25 defects, was repeated in HSE06 in a cell about twice as large, at one k-point. In gaps over 2 eV the levels moved by 0.3% of the gap on average, the relaxation energies by 1.5% of their mean and the barriers by 5% of theirs. In narrower gaps those were 1.3%, 7% and 27%, the last mostly in a few cases. Cross-sections typically moved under twofold, but at worst by over 10⁵ (in Ge). By the later, fuller set of those repeats, about one in nine distances between the minima, and one in seven Huang–Rhys factors, moved by 10% or more. Searching 26 crossings in all coordinates changed their barriers by about 20% of their mean, and lowered 5 by over 0.1 eV. In a small cell, VASP's HSE06 repeated 172 sums of the two relaxation energies to 0.3% of their mean in the wider gaps, and to 0.5% in the narrower. In one more it ended in another electronic state, and was 55% higher. A barrier that rests on an extended curve is rough. Searching 61 defects again, with three times the random moves, found a lower state at 7 of their 183 stable charges (4%).", "definitions": "Q is the mass-weighted distance along the straight line from the higher charge's minimum (x = 0) to the lower's (x = 1). A charge's relaxation energy is its energy at the other's structure above its own minimum. Its phonon energy is from the cell's curvature along Q about that minimum, and its Huang–Rhys factor counts the phonons in its relaxation. A barrier on the curves is the least classical energy at which the two states meet, with the carrier at its band's edge. Tunnelling or a crossing off the line can make a real activation energy far lower, and a repulsive centre's field adds to it. Marcus's is (released − λ)²/4λ, for the mean relaxation energy λ, where the two are within twofold. A capture is inverted if it releases more than the final charge's relaxation energy. Light's energies are vertical ones, between the level and that band's edge. They're given where they lie in the gap and both charges keep the carrier on the defect, and don't show that it glows. A width is at half height, for a Gaussian. It takes one vibration along the line for all those in the cell, and so is narrower than they would give wherever soft and stiff ones both take part. A cross-section is for direct capture by many phonons alone, into one final structure, and is the coefficient over √(3kT/m), with the density-of-states mass. It leaves out capture through excited or hydrogen-like states, other vibrations, Auger capture and light, so a real one can be far larger. The carrier is taken to be in its band, though many oxides trap holes by themselves. A host's atom between the sites, with an empty site beside it, has sometimes just swung aside by about 1 Å, with its bonds whole. A small v is a vacancy.", "notes_with_values_in_HSE06_unless_they_name_another_method": ["Some of these results are doubtful; see the notes after them."], "band_gap_eV": {"HSE06": 2.54, "DD-r²SCAN": 3.35, "HISS": 3.46, "r²SCAN": 1.26}, "level_above_valence_band_eV": {"HSE06": 0.08, "DD-r²SCAN": 0.6, "HISS": 0.58}, "distance_between_the_minima_u½Å": {"HSE06": 2.64, "DD-r²SCAN": 2.75, "HISS": 6.02}, "longest_move_of_an_atom_Å": {"HSE06": 0.17, "DD-r²SCAN": 0.18, "HISS": 0.62}, "part_of_each_relaxation_energy_from_ions_beyond_the_cell_eV": 0.21, "states": [{"charge": 2, "net_spin_μB": 2, "structure_in_HSE06": "One Sn lies 0.48 Å from a 4-fold site of Zn, with 5 O at 1.93 to 2.34 Å. A 4-fold site of Zn is empty, 2.78 Å from the Sn.", "relaxation_is_a_rough_one_from_an_extended_curve_in": "HSE06", "relaxation_energy_eV": {"HSE06": 0.69, "DD-r²SCAN": 0.81, "HISS": 0.93}, "phonon_energy_meV": {"HSE06": 24, "DD-r²SCAN": 26, "HISS": 33}, "Huang_Rhys_factor": {"HSE06": 23.0, "DD-r²SCAN": 27.0, "HISS": 25.0}}, {"charge": 1, "net_spin_μB": 1, "structure_in_HSE06": "One Sn lies 0.50 Å from a 4-fold site of Zn, with 5 O at 1.92 to 2.28 Å. A 4-fold site of Zn is empty, 2.77 Å from the Sn.", "relaxation_energy_eV": {"HSE06": 0.77, "DD-r²SCAN": 0.97, "HISS": 1.13}, "phonon_energy_meV": {"HSE06": 29, "DD-r²SCAN": 31, "HISS": 32}, "Huang_Rhys_factor": {"HSE06": 22.0, "DD-r²SCAN": 28.0, "HISS": 32.0}}], "electron_capture": {"reaction": "Sn_Zn–v_Zn(+2) + e⁻ → Sn_Zn–v_Zn(+1)", "centre": "attractive", "energy_released_eV": {"HSE06": 2.47, "DD-r²SCAN": 2.75, "HISS": 2.88}, "barrier_rests_on_an_extended_curve_in": "HSE06 and DD-r²SCAN", "barrier_on_the_curves_eV": {"HSE06": "0.8 to 1.4, by where the extension begins", "HISS": "not found, as too few points count"}, "Marcus's_barrier_eV": {"HSE06": 1.03, "DD-r²SCAN": 0.96, "HISS": 0.82}, "emitted_light_eV": {"HSE06": 1.69, "DD-r²SCAN": 1.77, "HISS": 1.75}, "its_width_at_0_K_eV": {"DD-r²SCAN": 0.45, "HISS": 0.33}, "doubts_on_the_cross_section": "The coupling was taken at a minimum beyond the stretch over which the curves follow one orbital, so it may be another orbital's. An attractive centre often captures much faster through its hydrogen-like states.", "direct_multiphonon_cross_section_at_300_K_cm²": {"DD-r²SCAN": 1.6e-23}, "in_HSE06": {"coupling_eV_per_u½Å": 0.0091, "coupling_taken_at": "Sn_Zn–v_Zn(+2)", "Sommerfeld_factor_at_300_K": 18.0}}, "hole_capture": {"reaction": "Sn_Zn–v_Zn(+1) + h⁺ → Sn_Zn–v_Zn(+2)", "centre": "repulsive", "energy_released_eV": {"HSE06": 0.08, "DD-r²SCAN": 0.6, "HISS": 0.58}, "barrier_on_the_curves_eV": {"DD-r²SCAN": 0.02, "HISS": 0.08}, "Marcus's_barrier_eV": {"HSE06": 0.15, "DD-r²SCAN": 0.02, "HISS": 0.05}, "absorbed_light_that_frees_the_carrier_eV": {"HSE06": 0.85, "DD-r²SCAN": 1.58, "HISS": 1.72}, "doubts_on_the_cross_section": "The coupling was taken at a minimum beyond the stretch over which the curves follow one orbital, so it may be another orbital's.", "direct_multiphonon_cross_section_at_300_K_cm²": {"HSE06": 3.9e-20, "DD-r²SCAN": 1.3e-17}, "its_range_among_the_hybrids_in_decades": 2.5, "in_HSE06": {"coupling_eV_per_u½Å": 0.026, "coupling_taken_at": "Sn_Zn–v_Zn(+2)", "Sommerfeld_factor_at_300_K": 0.0015, "coefficient_at_300_K_cm³_per_s": 3.5e-13, "cross_section_cm²": {"150 K": 1.4e-22, "450 K": 4.3e-19}, "its_activation_energy_near_300_K_eV": 0.18}}, "agreement_between_methods": {"the_level_lies": {"in the gap's lower half": "HSE06, DD-r²SCAN and HISS"}, "the_electron's_capture_is": {"inverted": "HSE06, DD-r²SCAN and HISS"}, "the_hole's_capture_is": {"not inverted": "HSE06, DD-r²SCAN and HISS"}, "range_of_λ_among_the_hybrids_as_percent_of_its_mean": 34}, "atoms_in_HSE06": {"orbital_that_takes_the_carrier": "By Löwdin's projections at x = 0.5 and one k-point, which can make like atoms differ, it has 69% on O7 (mostly p), and 4% on the half of the atoms that is furthest from the defect.", "bonds_and_near_distances_that_change_most_Å_from_+2_to_+1": ["O7–O6 3.696 → 3.564", "O7–Zn1 2.022 → 1.894", "Zn3–O7 2.007 → 1.890", "O7–Zn2 2.001 → 1.889", "O7–O3 3.599 → 3.505", "O7–O1 3.442 → 3.373", "O3–Sn1 2.337 → 2.276", "Zn3–O9 1.951 → 2.008", "Zn2–O8 1.946 → 2.002"], "shortest_distances_between_a_vacancy's_neighbours_Å": ["O–O 3.08 → 3.11 (3.21 in the perfect crystal)", "O–O 3.44 → 3.37 (3.21 in the perfect crystal)", "O–O 3.43 → 3.47 (3.21 in the perfect crystal)", "O–O 3.60 → 3.50 (3.24 in the perfect crystal)", "O–O 3.60 → 3.63 (3.24 in the perfect crystal)", "O–O 3.70 → 3.56 (3.24 in the perfect crystal)"], "columns": "atom | place at x = 0, in Å from the defect's middle | move to x = 1, in Å | moments at x = 0 and 1, in μB | Bader charges likewise", "nearest_atoms": ["Sn1 | -0.77 0.45 1.07 | -0.01 0.01 -0.03 | 0.00 0.00 | 2.46 2.47", "O1 | 0.90 -0.51 0.98 | 0.00 0.03 0.06 | 0.01 0.00 | -1.26 -1.27", "O2 | -0.83 2.42 0.90 | 0.00 0.01 0.01 | 0.00 0.00 | -1.29 -1.30", "O3 | -0.93 0.54 -1.26 | -0.03 0.03 0.04 | 0.01 0.00 | -1.30 -1.30", "O4 | -2.51 -0.49 0.90 | -0.01 0.00 0.01 | 0.00 0.00 | -1.30 -1.30", "O5 | -0.84 0.49 3.19 | -0.01 0.00 0.00 | 0.00 0.00 | -1.31 -1.31", "O6 | 2.63 0.61 -1.76 | 0.00 0.00 0.00 | 0.83 0.82 | -0.76 -0.77", "O7 | 0.78 -2.59 -1.77 | 0.01 0.15 0.06 | 0.83 0.01 | -0.76 -1.28", "Zn1 | 0.77 -2.32 -3.77 | 0.01 -0.01 0.17 | 0.02 0.00 | 1.32 1.30", "Zn2 | -0.94 -3.29 -1.03 | 0.13 0.07 -0.05 | 0.02 0.00 | 1.33 1.31", "Zn3 | 2.50 -3.30 -1.02 | -0.12 0.07 -0.05 | 0.02 0.00 | 1.33 1.31", "O8 | -0.85 -5.12 -1.70 | -0.01 -0.01 0.01 | 0.03 0.00 | -1.29 -1.30", "O9 | 2.40 -5.12 -1.71 | 0.02 -0.02 0.01 | 0.03 0.00 | -1.29 -1.30"]}, "curves_in_HSE06": {"columns": "x | Q in u½Å | the cell's energy in eV above its own minimum, of Sn_Zn–v_Zn(+2) | of Sn_Zn–v_Zn(+1). Brackets mark a point that the curve leaves out, as one charge's electrons are changing their state there or before it, and a dash one that wasn't obtained.", "points": ["-2.37 | -6.26 | 2.582 | –", "-1.71 | -4.51 | 1.386 | –", "-1.10 | -2.91 | 0.592 | –", "-0.53 | -1.41 | 0.141 | (0.904)", "0.00 | 0.00 | 0.000 | (0.564)", "0.25 | 0.66 | 0.031 | 0.360", "0.50 | 1.32 | 0.123 | 0.170", "0.75 | 1.98 | 0.268 | 0.044", "1.00 | 2.64 | (0.445) | 0.000", "1.45 | 3.83 | (0.747) | 0.151", "1.89 | 5.00 | – | 0.611", "2.34 | 6.17 | – | 1.409", "2.80 | 7.38 | – | 2.607"]}, "host_crystal": {"primitive_cell_Å": ["3.2354 0.0000 0.0000", "-1.6177 2.8020 0.0000", "0.0000 0.0000 5.2115"], "supercell_matrix": [[2, 4, -1], [1, -3, -1], [-4, -3, -1]], "nearest_image_Å": 12.4, "means_over_directions_in_r²SCAN": {"optical_permittivity": 4.36, "static_permittivity": 9.08, "mean_longitudinal_optical_phonon_meV": 70}, "masses_of_one_band_and_valley_in_HSE06": {"electron": {"density_of_states": 0.25, "harmonic_mean": 0.25}, "hole": {"density_of_states": 1.7, "harmonic_mean": 0.7}}}, "notes_on_the_results": {"notes_with_values_in_HSE06_unless_they_name_another_method": ["In HSE06 the range of the electron's barrier includes an extension from a point at which two orbitals seem to mix, which tends to be too high.", "In HSE06 the carrier changes its orbital on the defect between the minima. The curves keep to one orbital, so barriers beyond that change are less sure.", "In HISS an atom ended over 0.25 Å from its start, so the values are for another structure than HSE06's.", "In HISS an atom moves by over 0.6 Å, so one straight vibration describes the change only roughly.", "In r²SCAN a carrier spread over the cell on relaxing, so there are no values."]}, "run_times": ["HSE06 relaxation and search for lower electronic states in our DFT code, 3 runs (139 atoms): 25 to 41 s each on one H100.", "HSE06 in our DFT code: both charges' relaxations, the points of both curves, and the searches for lower electronic states (139 atoms): 206 s on one H100.", "HSE06 relaxation of the perfect supercell, and band edges in the primitive cell, in our DFT code (140 atoms): 13 s on one H200.", "HSE06 electron–phonon couplings with the band edges in our DFT code (139 atoms): 141 s on one H100.", "DD-r²SCAN in our DFT code: both charges' relaxations, the points of both curves, and the searches for lower electronic states (139 atoms): 263 s on one H100.", "DD-r²SCAN relaxation of the perfect supercell, and band edges in the primitive cell, in our DFT code (140 atoms): 17 s on one H200.", "HISS in our DFT code: both charges' relaxations, the points of both curves, and the searches for lower electronic states (139 atoms): 329 s on one H100.", "HISS relaxation of the perfect supercell, and band edges in the primitive cell, in our DFT code (140 atoms): 26 s on one H200.", "r²SCAN in our DFT code: both charges' relaxations, the points of both curves, and the searches for lower electronic states (139 atoms): 1,024 s on 32 vCPUs (AMD EPYC 9755).", "r²SCAN relaxation of the perfect supercell, and band edges in the primitive cell, in our DFT code (140 atoms): 12 s on 32 vCPUs (AMD EPYC)."]}